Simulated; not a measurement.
{"formula": "V4O7F5", "space_group": "P1", "property": "magnetic ordering temperature, exchange couplings and magnons", "method": {"name": "r²SCAN+U (U = 1 eV on V) fit to collinear orders' energies, with a classical Monte Carlo", "program": "The DFT code and UppASD 6.0.2", "known_error": "On oxides and fluorides with a U it was mostly too low, and came within a quarter of the measured ordering temperature for 7 of 9 in our first test but only 1 of 11 in a second, where it gave 0.1 to 2 times the measured one, and it was far too high for a ferromagnetic iodide."}, "notes": ["The couplings are from the energies of collinear orders, with the relaxed crystal held. 14 runs were made, in cells of up to 32 atoms. The k-meshes have 54 to 60 points.", "The magnons are from linear spin-wave theory without anisotropy.", "The Curie–Weiss temperature is much rougher than an ordering temperature, and can have the wrong sign where couplings compete.", "A coupling's neighbours are the number of such pairs that an atom of its first site has, on average.", "With the same couplings, quantum spins S would have mean-field and Curie–Weiss temperatures (S + 1)/S times as large as these classical ones.", "With a U the couplings and magnons may still be too strong. Classical spins order too low, which can hide that in the temperature.", "An element's sites are numbered as they come in the structure.", "The remaining notes are on the crystal's structure and ground state.", "r²SCAN+U can choose the wrong magnetic order, or give one to a crystal that really has none.", "A U can give moments to a compound with one d electron that really has none, as it does the metal SrVO₃, and VO₂, whose ions really pair."], "caution": "Some of these results are doubtful; see the notes after them.", "structure": {"cell": {"a": 5.186, "b": 5.2, "c": 8.892, "alpha": 105.43, "beta": 90.92, "gamma": 119.62}, "sites": [["V", "1a", 0, 0, 0], ["V", "1a", 0.1694, 0.4792, 0.7597], ["V", "1a", 0.4871, 0.9895, 0.4956], ["V", "1a", 0.7583, 0.4908, 0.2599], ["O", "1a", 0.1111, 0.7479, 0.9415], ["O", "1a", 0.1046, 0.7447, 0.3668], ["O", "1a", 0.1527, 0.232, 0.8924], ["O", "1a", 0.6039, 0.7534, 0.4329], ["O", "1a", 0.6355, 0.2365, 0.3873], ["O", "1a", 0.8116, 0.2662, 0.6783], ["O", "1a", 0.8042, 0.2651, 0.1125], ["F", "1a", 0.2792, 0.7938, 0.6567], ["F", "1a", 0.2887, 0.2522, 0.1841], ["F", "1a", 0.3189, 0.2859, 0.609], ["F", "1a", 0.6209, 0.7589, 0.8707], ["F", "1a", 0.7494, 0.7547, 0.1523]], "relaxed_in": "r²SCAN+U (U = 1 eV on V)", "starting_structure": "a calculated one from the Materials Project"}, "values": {"neel_temperature_K": 2.9, "mean_field_temperature_K": 12, "curie_weiss_temperature_K": -9.9, "model_keeps_the_order": true, "magnon_bandwidth_meV": 6.6, "fastest_magnon_speed_km_per_s": 4.6, "slowest_magnon_speed_km_per_s": 0.59, "mean_spins_with_what_they_induce_μB": {"V2": 1.0}, "chief_couplings": [{"pair": "V2–V2", "distance_Å": 5.19, "neighbours": 2, "spins": "opposed", "J_meV": -1.47}, {"pair": "V2–V2", "distance_Å": 5.19, "neighbours": 2, "spins": "parallel", "J_meV": 0.11}, {"pair": "V2–V2", "distance_Å": 5.22, "neighbours": 2, "spins": "opposed", "J_meV": 0.07}, {"pair": "V2–V2", "distance_Å": 8.89, "neighbours": 2, "spins": "parallel", "J_meV": 0.02}]}, "ground_state": {"method": "r²SCAN+U", "program": "dft", "energy_above_hull_meV_per_atom": 11, "magnetic_order": "antiferromagnetic"}, "notes_on_the_results": {"notes": ["They are fitted to E = −Σ J e·e over pairs of unit vectors, so a positive J favours parallel spins. There are 6 couplings, out to 9.0 Å, which take in those of longer bonds. Of the couplings, 2 are too small to tell from none, and taken as none. The fit has no separate term for one bond within that reach. The fit misses the energies by 0.01 meV per spin, where those energies span 3.2 meV per spin.", "All of one atom's couplings add up to: V2 +3.06 meV. In such a sum each counts as positive where it favours this order. In the model, parallel spins lie 2.8 meV per spin above this order, with the structure held.", "In the model this order is stable against every small turn, so no spiral, canting or other order lies lower.", "In one direction its order has next to no stiffness, since its layers or chains are hardly coupled or since couplings cancel, and a lone layer or chain of such spins never quite orders. So the Monte Carlo's figure is only an estimate: the temperature at which the order spreads across the finite sample that was simulated, or across one of its layers. Whether and where the real crystal orders would depend on its anisotropy and on quantum fluctuations, which are left out.", "The remaining notes are on the crystal's structure and ground state.", "Started from a learned potential's guess instead, DFT relaxes the crystal into another form, with space group P1 and 12.17 Å³ per atom, which is 5 meV per atom lower."]}, "run_times": {"this_property": ["r²SCAN+U single point, 14 runs (32 atoms, spin-polarised): from 33 s (54 k-points) to 59 s (60 k-points) on 16 vCPUs (AMD EPYC), summing to 11 min.", "UppASD, classical Heisenberg Monte Carlo temperature scan with the model's ground state and spin waves (2 spins and 8 couplings per cell, supercells of some thousands of spins): 23 s on 16 vCPUs (AMD EPYC).", "Together these used 3.0 vCPU-hours."]}}